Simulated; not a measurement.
{"formula": "GdICl2", "space_group": "C2/m", "property": "magnetic ground state among collinear orders", "method": {"name": "r²SCAN+rVV10", "program": "dft", "known_error": "On compounds whose moments are Gd's in our tests, it told rightly whether a magnet has a net moment or is an antiferromagnet in 74 of 88, and gave a net moment to 14 of the 68 antiferromagnets. Its competing phases and elements may have used any of our builds. Put on one zero, their energies agreed within 0.13 meV per atom in nine of ten, but about one magnetic run in fifty ended in another state."}, "notes": ["The moments are spins alone, and a site's is that within a sphere whose radius is about 0.4 of its atom's shortest bond.", "The values with spin–orbit coupling rest on a further run, with no atom moved and the spins started along c. All the others leave it out.", "The gap of a halide in r²SCAN+rVV10 is typically 25 to 35% too narrow, by our tests.", "With spin–orbit coupling a gap in r²SCAN+rVV10 is usually too narrow, so it needn't be nearer the real one than the gap without."], "caution": "Some of these results are doubtful; see the notes after them.", "values": {"magnetic_order": "antiferromagnetic", "kind_of_order_is_decided_in_this_method": true, "net_moment_μB_per_formula_unit": 0.0, "site_moments_μB": {"Gd": [6.95, -6.95]}, "with_spin_orbit": {"sizes_of_spin_moments_μB": {"Gd": 6.92}}, "without_it_on_the_same_k_points": {"sizes_of_spin_moments_μB": {"Gd": 6.95}}, "list_of_orders": [{"order": "spins opposed in all of the Gd–Gd pairs at 4.03 Å, all at 4.39 Å and all at 6.46 Å", "energy_meV_per_magnetic_atom": -1.9}, {"order": "the ground state's order (spins opposed in all of the Gd–Gd pairs at 4.03 Å, all at 4.39 Å and none at 6.46 Å)", "energy_meV_per_magnetic_atom": -1.9}, {"order": "spins opposed in all of the Gd–Gd pairs at 4.03 Å, none at 4.39 Å and all at 6.46 Å", "energy_meV_per_magnetic_atom": -1.5}, {"order": "spins opposed in all of the Gd–Gd pairs at 4.03 Å, none at 4.39 Å and none at 6.46 Å", "energy_meV_per_magnetic_atom": -1.5}, {"order": "parallel spins", "energy_meV_per_magnetic_atom": 0}]}, "structure": {"cell": {"a": 6.818, "b": 13.077, "c": 6.456, "beta": 101.95}, "sites": [["Gd", "4g", 0, 0.168, 0], ["I", "4i", 0.2255, 0, 0.2804], ["Cl", "8j", 0.2755, 0.1896, 0.7638]], "relaxed_in": "r²SCAN+rVV10", "starting_structure": "a calculated one from the Open Quantum Materials Database"}, "ground_state": {"method": "r²SCAN+rVV10", "program": "dft", "energy_above_hull_meV_per_atom": 46}, "notes_on_the_results": {"notes": ["By their coarse meshes of k-points, the list's energies can be several meV off.", "Spins are opposed in all of the Gd–Gd pairs at 4.03 Å and in all at 4.39 Å. The spins form alternating (010) layers, 2.1 to 4.4 Å apart.", "This is the lowest state found from 17 collinear starts. The list's distances and energies, per Gd, are from rougher runs with fewer k-points, on the structure relaxed from parallel spins. With the two compared states relaxed and with the full k-points, this state lies 1.9 meV per Gd below parallel spins. The list leaves out further states, from −1.2 up."]}}